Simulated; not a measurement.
{"material": "monolayer MoSSe (Se side down) on Ti₃C₂Cl₂", "family": "contacts to monolayer semiconductors", "design": {"channel": "Se-down-MoSSe", "contact": "Ti3C2Cl2", "face": null}, "system": "monolayer MoSSe (Se side down) on Ti₃C₂Cl₂", "channel": "MoSSe (Se side down)", "contact": "Ti₃C₂Cl₂", "contact_structure": "chlorine-ended MXene", "contact_face": "(0001)", "method": "One unstrained sheet on a slab of the contact, relaxed in r²SCAN+rVV10 by our DFT code, with 0.1 eV of Gaussian smearing, from a structure that the learned potential PET-MAD had chosen and relaxed. The free sheet's HSE06 band edges, with spin–orbit shifts from r²SCAN in VASP, are placed by the electrostatic potential at the sheet's innermost atoms. The values are the cells' weighted mean.", "check_against_measurements": {"summary": "Against published spectra of 18 monolayers on clean conductors (such as those of Bruix et al.), hole barriers were 0.20 eV off (root mean square, and 0.64 at worst), and the change from one channel to another 0.13 eV off, while three monolayer transistors' electron barriers (Xing et al. and Liu et al.) were 0.16 to 0.63 eV under the calculated ones. The change from one contact to another is much less sure: in those spectra it was 0.23 eV off, no better than predicting no change (0.20), and in devices, mostly of thicker flakes that were calculated as one sheet, it was 0.34 eV off against 0.42, a gain that rests on one laboratory's series, with only 5 of 14 large calculated changes measured at half their size or more. One more measured contact gave no result, as its relaxation didn't settle. A later comparison, with one spectrum each of MoSSe, WSSe, PtTe₂, phosphorene, arsenene and PbI₂ (such as that of Sakano et al.), was worse: their hole barriers were 0.38 eV off (0.73 for phosphorene), and a change of channel 0.41 eV, against 0.73 for predicting none. Beyond those, only the dichalcogenides of Mo and W, PtSe₂, InSe and GaSe were compared. The other properties, the metallic compounds and most of the other contacts weren't.", "properties": {"electron barrier": {"bar": "missed, with an error of 0.23 eV in a change of contact in spectra, against 0.20 for predicting no change, though it met the bar in devices and, over all the spectra, for a change of channel", "least_change_taken_as_resolved": "0.45 eV"}, "hole barrier": {"bar": "missed, with an error of 0.23 eV in a change of contact in spectra, against 0.20 for predicting no change, though it met the bar in devices and, over all the spectra, for a change of channel", "least_change_taken_as_resolved": "0.45 eV"}}, "failed": {"a barrier's change between two contacts, against spectra": "an error in a change of 0.23 eV, against a bar of 0.40 and 0.20 for predicting no change, though it beat that against devices"}}, "limits": "This is an ideal, clean and static contact to an undoped sheet, unlike a metal that is evaporated straight onto one. The free sheet's edges are moved rigidly, which leaves out the contact's screening of the gap and the mixing of their states. Barriers read from transistors can be far lower. Only pure Fe, Co and Ni have spin, and no charge density wave is looked for, though a contact's free top layer can relax into one. The sheet can shift one thin slab's work function by up to about 0.3 eV.", "notes": ["its edges are moved with the potential at its middle, so once carriers enter a band that lies on one side, the barriers can be off by about 0.3 eV"], "definitions": "The electron barrier is the sheet's conduction edge less the Fermi level, and the hole barrier the Fermi level less its valence edge. The spacing is between the two facing planes of atoms. The work of separation parts the two without letting either relax.", "free_sheet": {"structure": "Janus 2H", "lattice_A": [3.237, 3.237], "ionisation_energy_eV": 5.588, "electron_affinity_eV": 3.641}, "values": {"electron_barrier_eV": 0.999, "hole_barrier_eV": 0.948, "work_function_of_slab_underside_eV": 4.535, "vacuum_level_change_on_adding_sheet_eV": 0.848, "rigid_work_of_separation_J_per_m2": 0.288, "spacing_between_outer_planes_A": 3.374}, "cells": [{"contact_thickness": "1 layer", "contact_strains": [0.02, 0.02], "area_A2": 9.07, "weight": 0.5, "values": {"electron_barrier_eV": 1.141, "hole_barrier_eV": 0.807, "work_function_of_slab_underside_eV": 4.673, "vacuum_level_change_on_adding_sheet_eV": 0.853, "rigid_work_of_separation_J_per_m2": 0.295, "spacing_between_outer_planes_A": 3.29}, "largest_force_eV_per_A": 0.002, "structure_from_learned_potential": {"cell_A": [[3.237, 0.0, 0.0], [-1.618, 2.803, 0.0], [0.0, 0.0, 28.529]], "symbols": ["Mo", "S", "Se", "Cl", "Ti", "C", "Ti", "C", "Ti", "Cl"], "positions_A": [[0.0, 1.855, 20.0], [-0.001, 3.724, 21.528], [0.001, 3.724, 18.317], [-0.005, -0.0, 14.931], [-0.001, 1.869, 13.243], [1.617, 0.933, 12.229], [-0.001, 0.001, 10.965], [0.0, 1.869, 9.703], [1.618, 0.934, 8.681], [0.0, 0.0, 7.0]]}, "structure_after_dft": {"cell_A": [[3.237, 0.0, 0.0], [-1.618, 2.803, 0.0], [0.0, 0.0, 28.529]], "symbols": ["Mo", "S", "Se", "Cl", "Ti", "C", "Ti", "C", "Ti", "Cl"], "positions_A": [[0.001, 1.859, 19.924], [0.001, 3.728, 21.448], [0.001, 3.728, 18.234], [0.0, -0.0, 14.944], [0.0, 1.869, 13.264], [1.618, 0.934, 12.26], [0.0, -0.0, 11.001], [0.0, 1.869, 9.74], [1.618, 0.934, 8.737], [0.0, 0.0, 7.055]]}}, {"contact_thickness": "1 layer", "contact_strains": [-0.02, -0.02], "area_A2": 108.87, "weight": 0.5, "values": {"electron_barrier_eV": 0.857, "hole_barrier_eV": 1.09, "work_function_of_slab_underside_eV": 4.398, "vacuum_level_change_on_adding_sheet_eV": 0.842, "rigid_work_of_separation_J_per_m2": 0.28, "spacing_between_outer_planes_A": 3.459}, "largest_force_eV_per_A": 0.004, "structure_from_learned_potential": {"cell_A": [[0.0, 11.212, 0.0], [-9.71, -5.606, 0.0], [0.0, 0.0, 28.873]], "symbols": ["Mo", "S", "Se", "Mo", "S", "Se", "Mo", "S", "Se", "Mo", "S", "Se", "Mo", "S", "Se", "Mo", "S", "Se", "Mo", "S", "Se", "Mo", "S", "Se", "Mo", "S", "Se", "Mo", "S", "Se", "Mo", "S", "Se", "Mo", "S", "Se", "Cl", "Cl", "Cl", "Cl", "Cl", "Cl", "Cl", "Cl", "Cl", "Cl", "Cl", "Cl", "Cl", "Ti", "Ti", "Ti", "Ti", "Ti", "Ti", "Ti", "Ti", "Ti", "Ti", "Ti", "Ti", "Ti", "C", "C", "C", "C", "C", "C", "C", "C", "C", "C", "C", "C", "C", "Ti", "Ti", "Ti", "Ti", "Ti", "Ti", "Ti", "Ti", "Ti", "Ti", "Ti", "Ti", "Ti", "C", "C", "C", "C", "C", "C", "C", "C", "C", "C", "C", "C", "C", "Ti", "Ti", "Ti", "Ti", "Ti", "Ti", "Ti", "Ti", "Ti", "Ti", "Ti", "Ti", "Ti", "Cl", "Cl", "Cl", "Cl", "Cl", "Cl", "Cl", "Cl", "Cl", "Cl", "Cl", "Cl", "Cl"], "positions_A": [[-9.799, 4.389, 20.344], [-9.802, 6.258, 21.872], [-9.803, 6.261, 18.662], [-6.565, 4.388, 20.343], [-6.566, 6.256, 21.871], [-6.562, 6.257, 18.657], [-8.183, 7.192, 20.342], [-8.186, 9.06, 21.868], [-8.184, 9.058, 18.654], [-9.803, 9.994, 20.338], [-9.8, 11.861, 21.868], [-9.798, 11.864, 18.655], [-4.945, 7.188, 20.343], [-4.95, 9.057, 21.872], [-4.941, 9.053, 18.659], [-6.565, 9.99, 20.339], [-6.568, 11.859, 21.869], [-6.563, 11.858, 18.655], [-8.182, 12.796, 20.339], [-8.183, 14.663, 21.871], [-8.18, 14.67, 18.657], [-1.708, 7.189, 20.342], [-1.708, 9.057, 21.873], [-1.703, 9.06, 18.664], [-3.328, 9.99, 20.346], [-3.331, 11.861, 21.873], [-3.33, 11.858, 18.665], [-4.95, 12.794, 20.343], [-4.949, 14.664, 21.871], [-4.949, 14.663, 18.658], [-1.712, 12.798, 20.344], [-1.711, 14.667, 21.87], [-1.715, 14.666, 18.657], [-3.33, 15.598, 20.342], [-3.328, 17.467, 21.871], [-3.325, 17.467, 18.658], [-0.002, -0.006, 15.131], [-0.743, 3.015, 15.138], [-2.984, 0.866, 15.128], [-5.231, -1.286, 15.136], [-7.47, -3.451, 15.141], [-1.498, 6.038, 15.141], [-3.731, 3.884, 15.14], [-5.973, 1.73, 15.14], [-8.217, -0.429, 15.143], [-2.248, 9.058, 15.13], [-4.487, 6.904, 15.142], [-6.723, 4.742, 15.142], [-8.969, 2.585, 15.14], [-8.465, 4.312, 13.417], [-9.212, -3.88, 13.416], [-1.743, -0.43, 13.412], [-3.986, 8.627, 13.416], [-6.225, 6.47, 13.42], [-0.249, 4.746, 13.419], [-2.489, 2.591, 13.416], [-4.731, 0.434, 13.415], [-6.973, -1.723, 13.418], [-0.997, 7.763, 13.417], [-3.238, 5.609, 13.419], [-5.477, 3.452, 13.419], [-7.718, 1.296, 13.419], [-0.498, 9.485, 12.356], [-1.244, 1.294, 12.356], [-3.488, -0.862, 12.355], [-5.729, -3.019, 12.358], [-7.967, 6.036, 12.358], [-1.992, 4.314, 12.358], [-4.232, 2.158, 12.357], [-6.475, 0.0, 12.358], [-8.715, -2.156, 12.358], [-2.74, 7.331, 12.358], [-4.98, 5.175, 12.359], [-7.22, 3.017, 12.358], [-9.461, 0.862, 12.359], [0.0, 0.001, 11.069], [-0.747, 3.021, 11.069], [-2.988, 0.865, 11.068], [-5.23, -1.292, 11.069], [-7.47, -3.448, 11.07], [-1.494, 6.039, 11.07], [-3.735, 3.884, 11.07], [-5.976, 1.727, 11.07], [-8.217, -0.43, 11.07], [-2.242, 9.057, 11.069], [-4.483, 6.901, 11.07], [-6.722, 4.745, 11.07], [-8.963, 2.588, 11.07], [-8.465, 4.312, 9.782], [-9.212, -3.881, 9.782], [-1.743, -0.431, 9.782], [-3.984, 8.625, 9.782], [-6.224, 6.468, 9.782], [-0.249, 4.744, 9.782], [-2.49, 2.587, 9.782], [-4.73, 0.431, 9.782], [-6.971, -1.725, 9.782], [-0.996, 7.762, 9.782], [-3.237, 5.606, 9.782], [-5.477, 3.45, 9.782], [-7.718, 1.294, 9.782], [-0.498, 9.487, 8.717], [-1.245, 1.294, 8.717], [-3.486, -0.862, 8.717], [-5.726, -3.019, 8.717], [-7.967, 6.037, 8.717], [-1.992, 4.312, 8.717], [-4.233, 2.156, 8.717], [-6.473, 0.0, 8.717], [-8.714, -2.156, 8.717], [-2.739, 7.331, 8.717], [-4.98, 5.175, 8.717], [-7.22, 3.019, 8.717], [-9.461, 0.862, 8.717], [0.0, 0.0, 7.0], [-0.747, 3.019, 7.0], [-2.988, 0.862, 7.0], [-5.228, -1.294, 7.0], [-7.469, -3.45, 7.0], [-1.494, 6.037, 7.0], [-3.735, 3.881, 7.0], [-5.975, 1.725, 7.0], [-8.216, -0.431, 7.0], [-2.241, 9.056, 7.0], [-4.482, 6.9, 7.0], [-6.722, 4.744, 7.0], [-8.963, 2.587, 7.0]]}, "structure_after_dft": {"cell_A": [[0.0, 11.212, 0.0], [-9.71, -5.606, 0.0], [0.0, 0.0, 28.873]], "symbols": ["Mo", "S", "Se", "Mo", "S", "Se", "Mo", "S", "Se", "Mo", "S", "Se", "Mo", "S", "Se", "Mo", "S", "Se", "Mo", "S", "Se", "Mo", "S", "Se", "Mo", "S", "Se", "Mo", "S", "Se", "Mo", "S", "Se", "Mo", "S", "Se", "Cl", "Cl", "Cl", "Cl", "Cl", "Cl", "Cl", "Cl", "Cl", "Cl", "Cl", "Cl", "Cl", "Ti", "Ti", "Ti", "Ti", "Ti", "Ti", "Ti", "Ti", "Ti", "Ti", "Ti", "Ti", "Ti", "C", "C", "C", "C", "C", "C", "C", "C", "C", "C", "C", "C", "C", "Ti", "Ti", "Ti", "Ti", "Ti", "Ti", "Ti", "Ti", "Ti", "Ti", "Ti", "Ti", "Ti", "C", "C", "C", "C", "C", "C", "C", "C", "C", "C", "C", "C", "C", "Ti", "Ti", "Ti", "Ti", "Ti", "Ti", "Ti", "Ti", "Ti", "Ti", "Ti", "Ti", "Ti", "Cl", "Cl", "Cl", "Cl", "Cl", "Cl", "Cl", "Cl", "Cl", "Cl", "Cl", "Cl", "Cl"], "positions_A": [[-9.798, 4.39, 20.281], [-9.799, 6.26, 21.803], [-9.802, 6.262, 18.592], [-6.564, 4.39, 20.276], [-6.563, 6.258, 21.8], [-6.562, 6.258, 18.582], [-8.18, 7.194, 20.276], [-8.183, 9.062, 21.798], [-8.182, 9.06, 18.581], [-9.801, 9.995, 20.273], [-9.798, 11.862, 21.798], [-9.799, 11.864, 18.581], [-4.944, 7.188, 20.277], [-4.947, 9.057, 21.801], [-4.94, 9.054, 18.588], [-6.564, 9.992, 20.275], [-6.567, 11.861, 21.798], [-6.564, 11.86, 18.583], [-8.182, 12.797, 20.274], [-8.18, 14.665, 21.8], [-8.181, 14.672, 18.585], [-1.706, 7.189, 20.277], [-1.706, 9.057, 21.803], [-1.704, 9.062, 18.593], [-3.326, 9.992, 20.283], [-3.33, 11.863, 21.804], [-3.33, 11.859, 18.595], [-4.949, 12.796, 20.279], [-4.947, 14.666, 21.8], [-4.949, 14.664, 18.584], [-1.711, 12.799, 20.282], [-1.709, 14.669, 21.8], [-1.715, 14.665, 18.586], [-3.329, 15.599, 20.276], [-3.325, 17.467, 21.8], [-3.324, 17.466, 18.584], [-0.0, -0.008, 15.12], [-0.741, 3.015, 15.127], [-2.982, 0.865, 15.115], [-5.23, -1.287, 15.124], [-7.469, -3.453, 15.132], [-1.497, 6.038, 15.132], [-3.729, 3.883, 15.131], [-5.971, 1.729, 15.13], [-8.216, -0.43, 15.134], [-2.248, 9.057, 15.117], [-4.486, 6.903, 15.132], [-6.722, 4.74, 15.134], [-8.967, 2.584, 15.129], [-8.465, 4.31, 13.41], [-9.211, -3.882, 13.409], [-1.743, -0.432, 13.404], [-3.986, 8.625, 13.408], [-6.225, 6.468, 13.413], [-0.248, 4.744, 13.412], [-2.488, 2.589, 13.408], [-4.73, 0.432, 13.408], [-6.972, -1.725, 13.412], [-0.997, 7.762, 13.409], [-3.237, 5.607, 13.412], [-5.476, 3.45, 13.412], [-7.718, 1.293, 13.412], [-0.497, 9.486, 12.367], [-1.244, 1.294, 12.366], [-3.487, -0.862, 12.366], [-5.728, -3.019, 12.369], [-7.967, 6.036, 12.369], [-1.991, 4.314, 12.369], [-4.232, 2.158, 12.368], [-6.474, 0.0, 12.369], [-8.714, -2.156, 12.37], [-2.74, 7.331, 12.368], [-4.98, 5.175, 12.37], [-7.219, 3.018, 12.37], [-9.46, 0.862, 12.37], [0.001, -0.0, 11.092], [-0.746, 3.019, 11.093], [-2.988, 0.863, 11.092], [-5.23, -1.294, 11.093], [-7.469, -3.45, 11.094], [-1.494, 6.037, 11.094], [-3.734, 3.882, 11.094], [-5.975, 1.725, 11.094], [-8.216, -0.431, 11.094], [-2.241, 9.055, 11.092], [-4.482, 6.9, 11.094], [-6.722, 4.743, 11.094], [-8.963, 2.587, 11.094], [-8.465, 4.312, 9.818], [-9.212, -3.881, 9.818], [-1.743, -0.431, 9.818], [-3.984, 8.625, 9.818], [-6.224, 6.468, 9.818], [-0.249, 4.744, 9.818], [-2.49, 2.587, 9.818], [-4.73, 0.431, 9.818], [-6.971, -1.725, 9.818], [-0.996, 7.762, 9.818], [-3.237, 5.606, 9.818], [-5.477, 3.45, 9.818], [-7.718, 1.294, 9.818], [-0.498, 9.487, 8.776], [-1.245, 1.294, 8.776], [-3.486, -0.862, 8.776], [-5.726, -3.019, 8.776], [-7.967, 6.037, 8.776], [-1.992, 4.312, 8.776], [-4.233, 2.156, 8.776], [-6.473, 0.0, 8.776], [-8.714, -2.156, 8.776], [-2.739, 7.331, 8.776], [-4.98, 5.175, 8.776], [-7.22, 3.019, 8.776], [-9.461, 0.862, 8.776], [0.0, 0.0, 7.058], [-0.747, 3.019, 7.058], [-2.988, 0.862, 7.058], [-5.228, -1.294, 7.058], [-7.469, -3.45, 7.058], [-1.494, 6.037, 7.058], [-3.735, 3.881, 7.058], [-5.975, 1.725, 7.058], [-8.216, -0.431, 7.058], [-2.241, 9.056, 7.058], [-4.482, 6.9, 7.058], [-6.722, 4.744, 7.058], [-8.963, 2.587, 7.058]]}}], "notes_on_the_results": {"notes": ["the sheet is polar, so its ionisation energy and affinity are those of the side that faces the contact; on the free sheet's far side the vacuum level differs from that side's by +0.74 eV, in r²SCAN"]}, "run_times": ["starting structure from the learned potential PET-MAD, 2 runs (10 to 127 atoms): 20 to 40 s each on 16 vCPUs (AMD EPYC, Intel Xeon).", "r²SCAN+rVV10 relaxation in our DFT code (10 atoms): 62 s on 16 vCPUs (Intel Xeon).", "r²SCAN+rVV10 single point in our DFT code (10 atoms): 20 s on 16 vCPUs (AMD EPYC).", "r²SCAN+rVV10 single points on the whole and its two parts in our DFT code (10 atoms): 17 s on 16 vCPUs (AMD EPYC).", "r²SCAN+rVV10 relaxation in our DFT code (127 atoms): 273 s on 60 vCPUs (AMD EPYC).", "r²SCAN+rVV10 single point in our DFT code (127 atoms): 147 s on 60 vCPUs (AMD EPYC).", "r²SCAN+rVV10 single points on the whole and its two parts in our DFT code (127 atoms): 109 s on 60 vCPUs (AMD EPYC)."]}